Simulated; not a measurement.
{"formula": "Li3TiF6", "space_group": "C2/c", "property": "magnetic ground state among collinear orders", "method": {"name": "r²SCAN+U (U = 1.4 eV on Ti)", "program": "dft", "known_error": "On oxides and halides with a U in our tests, it told rightly whether a magnet has a net moment or is an antiferromagnet in 158 of 184, missed measured ordered moments by 0.3 μB on average, and gave an order to 10 of 11 that really have none. Its competing phases and elements may have used any of our builds. Put on one zero, their energies agreed within 0.13 meV per atom in nine of ten, but about one magnetic run in fifty ended in another state."}, "notes": ["The moments are spins alone, and a site's is that within a sphere whose radius is about 0.4 of its atom's shortest bond.", "A label such as Ti1 counts that element's sites, in the structure's order.", "This is the lowest state found from 20 collinear starts.", "In our tests on five chlorides and bromides, the gap in r²SCAN with a U was up to 1.5 eV too narrow. We have tested no fluoride, whose gap may be several eV too narrow.", "A U can give moments to a compound with one d electron that really has none, as it does the metal SrVO₃, and VO₂, whose ions really pair."], "caution": "Some of these results are doubtful; see the notes after them.", "values": {"magnetic_order": "ferromagnetic", "kind_of_order_is_decided_in_this_method": false, "net_moment_μB_per_formula_unit": 1.0, "magnetisation_T": 0.11, "site_moments_μB": {"Ti1": 0.7, "Ti2": 0.71}}, "structure": {"cell": {"a": 14.284, "b": 8.779, "c": 10.047, "beta": 97.86}, "sites": [["Li", "4e", 0, 0.1929, 0.25], ["Li", "8f", 0.0154, 0.3477, 0.5159], ["Li", "8f", 0.1414, 0.1555, 0.7815], ["Li", "8f", 0.1701, 0.3031, 0.0454], ["Li", "8f", 0.203, 0.1432, 0.428], ["Ti", "4a", 0, 0, 0], ["Ti", "8f", 0.1596, 0.4978, 0.2882], ["F", "8f", 0.0748, 0.1694, 0.4289], ["F", "8f", 0.075, 0.0005, 0.1729], ["F", "8f", 0.0772, 0.1713, 0.9385], ["F", "8f", 0.0801, 0.4897, 0.9366], ["F", "8f", 0.0857, 0.3346, 0.181], ["F", "8f", 0.0959, 0.3403, 0.6846], ["F", "8f", 0.2316, 0.3299, 0.8839], ["F", "8f", 0.2393, 0.3446, 0.3901], ["F", "8f", 0.2497, 0.0249, 0.8501]], "relaxed_in": "r²SCAN+U (U = 1.4 eV on Ti)", "starting_structure": "a calculated one from the Materials Project"}, "ground_state": {"method": "r²SCAN+U", "program": "dft", "energy_above_hull_meV_per_atom": 2}, "notes_on_the_results": {"notes": ["The lowest orders that were compared lie within 1 meV per magnetic atom of each other, so in this method the crystal would order only below about 10 K, if at all, unless other pairs of spins couple more strongly.", "The magnetic order is undecided, since the lowest states are too close to rank with confidence. One of them has a net moment of 0.7 μB per formula unit, and the values are for another.", "The electrons with a U may settle in several states, and this is the lowest that a search found in this cell."]}}